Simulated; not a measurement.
{"formula": "KEuCr2O8", "space_group": "C2/m", "property": "Bader charges", "method": {"name": "r²SCAN, with Bader's analysis of the density", "program": "our DFT code", "known_error": "In our tests on over 100 crystals, our DFT code's and VASP's mean charges of an element differed by 0.01 e in the median, and by about 0.3 e at most, in perchlorates, where our DFT code's match a calculation with all the electrons."}, "notes": ["Sites are numbered by element in the order of the structure's list, and are given only where an element's atoms differ by 0.05 e or more.", "A Bader charge is not an oxidation state: in a salt it's usually smaller, and in an alloy it also counts how the atoms share the space.", "Our own script averages the atoms' charges, and gives any maximum of the density on a bond between two like atoms of a non-metal or metalloid to those atoms.", "The remaining notes are on the crystal's structure and ground state.", "r²SCAN puts Eu's filled 4f levels too high, which narrows the gap of a compound of divalent Eu or closes it, and its volume can be 5% too small. It also binds trivalent Eu too weakly, by about 0.6 eV for each Eu atom beyond its usual error, in our test against measurement.", "Beside the open 4f shell of trivalent Ce, Eu or Yb, the gap in r²SCAN usually opens at the 4f levels, and was 4 to 8 times too narrow in our tests on five oxides.", "r²SCAN can choose the wrong magnetic order, or give one to a crystal that really has none."], "caution": "The crystal's structure or ground state is in some doubt; see the notes after the results.", "values": {"mean_charges_e": {"K": 0.91, "Eu": 2.21, "Cr": 2.2, "O": -0.94}, "charges_of_unlike_sites_e": {"O1": -0.96, "O2": -0.8, "O3": -1.0}, "mean_basin_volumes_Å3": {"K": 20.9, "Eu": 15.7, "Cr": 7.3, "O": 18.6}}, "structure": {"cell": {"a": 8.933, "b": 5.834, "c": 8.062, "beta": 92.2}, "sites": [["K", "2a", 0, 0, 0], ["Eu", "2c", 0, 0, 0.5], ["Cr", "4i", 0.3776, 0, 0.7267], ["O", "4i", 0.2509, 0, 0.5732], ["O", "4i", 0.3012, 0, 0.9023], ["O", "8j", 0.0181, 0.2659, 0.2893]], "relaxed_in": "r²SCAN", "starting_structure": "a guess, made by putting other elements into another crystal's structure, and relaxing or resizing it with learned potentials"}, "ground_state": {"method": "r²SCAN", "program": "our DFT code", "energy_above_hull_meV_per_atom": 1, "magnetic_order": "ferromagnetic", "kind_of_order_is_decided_in_this_method": false}, "notes_on_the_results": {"notes": ["The basins leave out 5% of the cell, where the density is under 0.001 electrons per bohr³.", "The remaining notes are on the crystal's structure and ground state.", "The crystal's relaxation began in space group P-3 with 12 atoms in the primitive cell, and didn't keep that symmetry.", "Its Eu has a moment of about 6 μB, which marks it as trivalent, or nearly so. The real trivalent ion has no moment in its ground state, since its orbital moment, which is left out here, cancels its spin. r²SCAN also puts its one empty majority-spin 4f level at or just above the Fermi level, which closes any real gap or makes it far too narrow.", "The magnetic order is undecided, since an order that lay near or below parallel spins in rougher runs has no final run on this structure."]}, "run_times": {"this_property": ["Our DFT code, r²SCAN single point with Bader charges (24 atoms, 96 k-points, spin-polarised): 92 s on 16 vCPUs (AMD EPYC)."]}}